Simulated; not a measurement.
{"formula": "CrSnO4", "space_group": "P2_1/c", "property": "relaxed structure and formation energy", "method": {"name": "r²SCAN", "program": "dft", "known_error": "On oxides and halides in our tests, it missed measured formation enthalpies by 0.07 eV per atom and volumes by 1% on average. Its competing phases and elements may have used any of our builds. Put on one zero, their energies agreed within 0.13 meV per atom in nine of ten, but about one magnetic run in fifty ended in another state."}, "notes": ["A learned potential took the relaxation's first steps, and DFT finished it. No distortion of lower symmetry was looked for, except any that an order of spins or orbitals brings, so the crystal may be unstable against one.", "The values with spin–orbit coupling rest on a further run, with no atom moved and the spins started along c. All the others leave it out.", "The hull is built from a list of measured and predicted phases of these elements, in the same method. Most of those were relaxed by a learned potential and then loosely by DFT, which in a few left the potential's cell as it was.", "In our tests the cohesive energies of 22 transition metals missed by 0.4 eV per atom on average, and a compound carries its elements' errors in proportion.", "A label such as O1 counts that element's sites, in the structure's order.", "r²SCAN can choose the wrong magnetic order, or give one to a crystal that really has none."], "caution": "Some of these results are doubtful; see the notes after them.", "values": {"formation_energy_eV_per_atom": -1.954, "energy_above_hull_meV_per_atom": 73, "cohesive_energy_eV_per_atom": 4.97, "band_gap_eV": 0.12, "gap_is_direct": false, "least_direct_gap_eV": 0.21, "density_g_per_cm3": 6.06, "volume_Å3_per_atom": 10.73, "magnetic_order": "ferromagnetic", "kind_of_order_is_decided_in_this_method": true, "net_moment_μB_per_formula_unit": 2.0, "formation_energy_with_spin_orbit_eV_per_atom": -1.95, "band_gap_with_spin_orbit_eV": 0.12, "dimensions_of_bonding": 3, "is_polar": false, "nearest_neighbours_Å": {"Cr–O": 1.9, "Sn–O": 2.02}, "neighbours": {"Cr": "6 O (4 at 1.90 and 2 at 1.97 Å) [CrO₆ octahedron, angles 82 to 98°]", "Sn": "6 O (2 at 2.02, 2 at 2.03 and 2 at 2.11 Å) [SnO₆ octahedron, angles 76 to 104°]", "O1": "2 Cr at 1.90 and 1.97 Å and 1 Sn at 2.11 Å", "O2": "1 Cr at 1.90 Å and 2 Sn at 2.02 and 2.03 Å"}, "shortest_distances_of_other_pairs_Å": {"Cr–Sn": 3.09, "Cr–Cr": 3.58, "Sn–Sn": 3.58}, "lowest_mixture_of_other_formulas": [{"formula": "CrO2", "space_group": "P4_2/mnm", "share_of_atoms": 0.5, "formation_energy_eV_per_atom": -2.185, "structure_is_from": "the Materials Project"}, {"formula": "SnO2", "space_group": "P4_2/mnm", "share_of_atoms": 0.5, "formation_energy_eV_per_atom": -1.869, "structure_is_from": "the Materials Project"}], "energy_above_that_mixture_meV_per_atom": 73}, "structure": {"cell": {"a": 5.478, "b": 4.602, "c": 5.487, "beta": 111.46}, "sites": [["Cr", "2a", 0, 0, 0], ["Sn", "2d", 0.5, 0, 0.5], ["O", "4e", 0.1338, 0.2087, 0.3365], ["O", "4e", 0.3388, 0.6735, 0.636]], "relaxed_in": "r²SCAN", "before_relaxation": {"source": "a calculated one from the Alexandria database", "space_group": "P2_1/c", "cell": {"a": 5.575, "b": 4.666, "c": 5.588, "beta": 111.51}, "sites": [["Cr", "2a", 0, 0, 0], ["Sn", "2d", 0.5, 0, 0.5], ["O", "4e", 0.1361, 0.2084, 0.3385], ["O", "4e", 0.3387, 0.6754, 0.6385]]}}, "notes_on_the_results": {"notes": ["Through its 6 O, Cr shares edges with 2 Sn, and corners with 4 Cr (Cr–O–Cr 135°) and 4 Sn. Through its 6 O, Sn shares edges with 2 Cr, and corners with 4 Cr and 4 Sn (Sn–O–Sn 124°).", "The formation energy is relative to antiferromagnetic bcc Cr, grey Sn and O₂ molecules.", "Learned potentials relaxed some other structures of this formula and put them higher, and DFT didn't calculate them, so one may still be lower. The nearest is in space group Cmmm, and is estimated to lie about 10 meV per atom higher.", "The relaxed crystal is itself among the listed phases, one from Alexandria.", "The band gap is indirect, from a point near k = (0.54, 0, −0.42) to a point near k = (0.11, 0, 0.35). Both edges of the gap belong to the majority spin. The least direct gap within one spin lies at a point near k = (0.11, 0, 0.37). Here k is in the reciprocal axes of the conventional cell.", "Spin–orbit coupling changes the gap by at most a third, and on average narrows the direct gaps by under a third of the least one, so the bands are taken not to be inverted by it.", "Without a U, the gap in r²SCAN of a compound with moments on an open d shell can be several times too narrow."]}, "run_times": {"relaxation_and_ground_state": ["The learned potential PET-OMat, first guess at the structure, which DFT may not use (12 atoms): 10 s on 4 vCPUs (AMD EPYC).", "r²SCAN single point, 10 runs (12 atoms): from 7 s (90 k-points, light settings) to 15 s (150 k-points, spin-polarised, light settings) on 4 vCPUs (Intel Xeon), summing to 1.9 min.", "r²SCAN single point, 16 runs (spin-polarised): from 5 s (24 atoms, 48 k-points, light settings) to 16 s (48 atoms, 24 k-points, light settings) on 16 vCPUs (Intel Xeon), summing to 3.1 min.", "r²SCAN relaxation (12 atoms, 150 k-points, spin-polarised, 6 steps): 18 s on 16 vCPUs (Intel Xeon).", "r²SCAN single point with band energies, 3 runs (12 atoms, 288 k-points, spin-polarised): from 15 s (bands at 40 k-points) to 23 s (bands at 273 k-points) on 16 vCPUs (Intel Xeon), summing to 58 s.", "r²SCAN single point with band energies (12 atoms, 90 k-points, bands at 22 k-points, spin-polarised): 15 s on 4 vCPUs (Intel Xeon).", "r²SCAN+SOC single point with band energies, 2 runs (12 atoms, 90 k-points): 12 s (bands at 22 k-points) and 33 s (with a search for the band edges over many further k-points) on 16 vCPUs (Intel Xeon).", "Together these used 92 vCPU-minutes."]}}